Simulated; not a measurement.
{"formula": "TiMoGe4", "space_group": "Cmmm", "property": "Bader charges", "method": {"name": "r²SCAN, with Bader's analysis of the density", "program": "our DFT code", "known_error": "In our tests on over 100 crystals, our DFT code's and VASP's mean charges of an element differed by 0.01 e in the median, and by about 0.3 e at most, in perchlorates, where our DFT code's match a calculation with all the electrons."}, "notes": ["A Bader charge is not an oxidation state: in a salt it's usually smaller, and in an alloy it also counts how the atoms share the space.", "Our own script averages the atoms' charges, and gives any maximum of the density on a bond between two like atoms of a non-metal or metalloid to those atoms.", "Electrons between the atoms, as in an electride, count as an atom's unless the density has a maximum there."], "values": {"mean_charges_e": {"Ti": 1.29, "Mo": 0.36, "Ge": -0.41}, "mean_basin_volumes_Å3": {"Ti": 10.2, "Mo": 15.8, "Ge": 16.6}}, "structure": {"cell": {"a": 4.732, "b": 8.318, "c": 4.701}, "sites": [["Ti", "2a", 0, 0, 0], ["Mo", "2c", 0.5, 0, 0.5], ["Ge", "4i", 0, 0.3353, 0], ["Ge", "4j", 0, 0.1615, 0.5]], "relaxed_in": "r²SCAN", "starting_structure": "a calculated one from the Alexandria database"}, "ground_state": {"method": "r²SCAN", "program": "our DFT code", "energy_above_hull_meV_per_atom": 123, "magnetic_order": "none"}, "run_times": {"this_property": ["Our DFT code, r²SCAN single point with Bader charges (6 atoms, 972 k-points): 26 s on 4 vCPUs (Intel Xeon)."]}}